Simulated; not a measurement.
{"formula": "CoGaAlS4", "space_group": "P4_122", "property": "band gap", "method": {"name": "HSE06, without phonons or spin–orbit coupling", "program": "dft", "known_error": "In our tests on 44 magnetic insulators of 3d metals, HSE06 missed the measured gap, mostly an edge of absorption, by 0.7 eV on average, and was usually too wide."}, "notes": ["Whether the gap is direct is judged in the zone of the magnetic cell, which is twice as large as the crystal's primitive cell and folds its bands.", "HSE06 can open a false gap in a magnetic chalcogenide, pnictide or intermetallic compound of V, Cr, Fe, Co or Ni that is really a metal, or make a real gap far too wide: in one of our tests three times the measured one.", "The remaining notes are on the crystal's structure and ground state.", "r²SCAN can choose the wrong magnetic order, or give one to a crystal that really has none."], "values": {"band_gap_eV": 2.27, "gap_type": "direct", "least_direct_gap_eV": 2.27}, "structure": {"cell": {"a": 7.082, "c": 9.965}, "sites": [["Co", "4a", 0, 0.2443, 0], ["Ga", "4c", 0.2531, 0.2531, 0.375], ["Al", "4b", 0.5, 0.244, 0], ["S", "8d", 0.0138, 0.2531, 0.7565], ["S", "8d", 0.2529, 0.479, 0.9909]], "relaxed_in": "r²SCAN", "starting_structure": "a calculated one from the Open Quantum Materials Database"}, "ground_state": {"method": "r²SCAN", "program": "dft", "energy_above_hull_meV_per_atom": 45, "band_gap_eV": 1.05, "magnetic_order": "antiferromagnetic"}, "notes_on_the_results": {"notes": ["HSE06's result is from a start with the d or f orbitals filled another way.", "From the usual start a spin shrank or turned over, and the run ended 86 meV per atom higher, with no atom moved."]}, "run_times": {"this_property": ["HSE06 single point with band energies, 2 runs (56 atoms, 4 k-points, bands at 6 k-points, spin-polarised): 92 to 98 s each on 32 vCPUs (AMD EPYC).", "PBEsol+U single point, 2 runs (56 atoms, 2 k-points, spin-polarised): 17 to 23 s each on 4 vCPUs (AMD EPYC).", "PBEsol+U search for the lowest filling of the orbitals (56 atoms, 2 k-points, spin-polarised, light settings): 14 min on 4 vCPUs (AMD EPYC).", "Together these used 2.6 vCPU-hours."]}}